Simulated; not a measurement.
{"material": "amorphous Ba₀.₅Y₀.₅O₁.₀₇N₀.₁₂ on Si", "family": "amorphous insulators on silicon, germanium and other cubic channels", "design": {"channel": "Si", "host": "Y", "guest": "Ba", "share": 0.5, "nitrogen": 0.1}, "what": "one cell of amorphous Ba₀.₅Y₀.₅O₁.₀₇N₀.₁₂", "formula": "Ba21Y21N5O45", "method": "Quenched from the melt with the learned potential PET-MAD, which also gave the vibrations, and relaxed with its cell in r²SCAN (our DFT code). The gap with vibrations is from one snapshot, so its difference from the gap at rest is noisy. A gap is at Γ. It passes over one filled level for every 20 anions, and up to as many empty ones that are spread over fewer than ten atoms. The optical permittivity is from r²SCAN in VASP.", "check_against_measurements": {"summary": "This method failed its check, against internal photoemission from one group on 12 channels and photoemission from seven groups on silicon. Between channels, a change in the insulator's conduction edge over the channel's valence edge was 0.68 eV off (root mean square), where 0.5 was allowed and predicting no change gives 0.70. A change of insulator was 0.69 eV off for electrons, against 0.64, and 0.87 for holes, against 0.92. Without silica, both were about twice as far off as predicting no change. Against internal photoemission, the conduction edges of insulators other than silica lay 0.5 eV too low on silicon, on average, and 0.5 eV too high on germanium. Barriers for holes were 0.7 eV too high on average, and Al₂O₃'s and HfO₂'s on silicon 0.9 to 2.3 eV too high. Nine of the alloy channels weren't compared, SiGe among them. The channel's gap, which the barrier for electrons subtracts, is unchecked, as are the density, the permittivity and the bonds.", "properties": {}}, "caveats": ["By our own rule, a cell is partly crystallised if its cations' strongest Bragg peak is over half a perfect crystal's. Glassy ones have 0.15 to 0.4 of it, and some lie between.", "The hybrid's gaps of these glasses can miss those of real films by about 2 eV either way. Silica's is 9.9 eV against a measured 8.9 (Afanas'ev and Stesmans, 2000)."], "quench_ps": 13.8, "partly_crystallised": false, "density_g_cm3": 5.239, "optical_permittivity_zz": 4.032, "gap_ev": {"r2scan": 2.504, "hse06": 3.23, "dielectric_dependent_pbe0": 3.936, "dielectric_dependent_pbe0_with_vibrations": 3.866}, "cations": {"Ba": {"anions_around": 5.381, "median_bond_angstrom": 2.752}, "Y": {"anions_around": 5.286, "median_bond_angstrom": 2.266}}, "largest_force_left_ev_angstrom": 0.054, "structure_from_learned_potential": {"lattice_angstrom": [[12.098, 0.0, 0.0], [0.0, 12.098, 0.0], [0.0, 0.0, 12.098]], "sites_fractional": [["Y", 0.6622, 0.3439, 0.3775], ["Ba", 0.256, 0.2694, 0.0943], ["Y", 0.195, 0.6047, 0.6215], ["O", 0.0776, 0.1888, 0.2006], ["Y", 0.2819, 0.7107, 0.1457], ["Y", 0.5358, 0.7562, 0.1574], ["O", 0.9672, 0.8342, 0.7979], ["O", 0.8561, 0.5292, 0.0299], ["Ba", 0.9333, 0.1444, 0.3644], ["Y", 0.9123, 0.6692, 0.7539], ["Ba", 0.038, 0.9278, 0.5967], ["Ba", 0.541, 0.7788, 0.8194], ["N", 0.8622, 0.0036, 0.1094], ["O", 0.5807, 0.1722, 0.3166], ["Y", 0.1684, 0.1507, 0.8334], ["Ba", 0.6959, 0.0422, 0.501], ["O", 0.9556, 0.5192, 0.2815], ["Ba", 0.8069, 0.0117, 0.8091], ["N", 0.6403, 0.8975, 0.2097], ["O", 0.1122, 0.058, 0.4431], ["O", 0.4097, 0.7614, 0.0002], ["O", 0.3745, 0.873, 0.1958], ["Ba", 0.2121, 0.7523, 0.8408], ["Y", 0.4973, 0.4915, 0.1879], ["O", 0.798, 0.3605, 0.7144], ["Y", 0.7884, 0.5255, 0.2091], ["Ba", 0.1789, 0.0193, 0.2523], ["O", 0.7498, 0.2428, 0.4947], ["O", 0.1487, 0.7536, 0.0372], ["Y", 0.76, 0.6832, 0.0053], ["O", 0.4862, 0.9492, 0.4451], ["Ba", 0.7321, 0.397, 0.9279], ["Ba", 0.3422, 0.7842, 0.4338], ["O", 0.2895, 0.5428, 0.7831], ["Ba", 0.2197, 0.4772, 0.353], ["O", 0.3254, 0.5304, 0.1323], ["N", 0.8337, 0.633, 0.5953], ["Ba", 0.4353, 0.4984, 0.9272], ["O", 0.745, 0.6183, 0.8291], ["O", 0.4304, 0.9519, 0.8422], ["O", 0.2204, 0.0451, 0.9839], ["O", 0.6882, 0.5361, 0.366], ["Y", 0.1505, 0.4224, 0.8339], ["Y", 0.4918, 0.0042, 0.272], ["O", 0.9969, 0.2659, 0.5192], ["O", 0.5606, 0.3739, 0.7885], ["N", 0.6183, 0.6022, 0.0869], ["Y", 0.3734, 0.9502, 0.0112], ["Y", 0.1572, 0.1978, 0.5469], ["Y", 0.5113, 0.5541, 0.4578], ["O", 0.2725, 0.3072, 0.4725], ["Y", 0.6045, 0.2304, 0.1393], ["Ba", 0.381, 0.381, 0.654], ["O", 0.0964, 0.378, 0.9937], ["O", 0.9843, 0.1401, 0.8535], ["O", 0.4787, 0.2077, 0.5684], ["O", 0.3482, 0.1287, 0.2722], ["O", 0.5966, 0.4245, 0.5528], ["O", 0.6343, 0.0987, 0.7133], ["Ba", 0.4145, 0.0181, 0.6366], ["Ba", 0.4996, 0.1758, 0.8783], ["O", 0.5748, 0.6608, 0.5975], ["O", 0.0906, 0.555, 0.4928], ["Y", 0.8215, 0.881, 0.2353], ["Ba", 0.9111, 0.4533, 0.4857], ["Ba", 0.7151, 0.7411, 0.4594], ["Ba", 0.0063, 0.7029, 0.3721], ["N", 0.728, 0.3483, 0.2035], ["Ba", 0.0454, 0.5596, 0.0911], ["O", 0.2085, 0.0766, 0.6788], ["O", 0.0685, 0.5815, 0.7723], ["O", 0.2097, 0.7777, 0.6142], ["Y", 0.9302, 0.2354, 0.6862], ["O", 0.4712, 0.6537, 0.2971], ["O", 0.3395, 0.5604, 0.515], ["Y", 0.4184, 0.2332, 0.3986], ["O", 0.1077, 0.2933, 0.7166], ["O", 0.8525, 0.7177, 0.1705], ["O", 0.4861, 0.3442, 0.0715], ["Y", 0.6439, 0.2709, 0.6483], ["O", 0.693, 0.1729, 0.9888], ["Ba", 0.0232, 0.9276, 0.9895], ["O", 0.195, 0.7049, 0.2994], ["O", 0.4786, 0.3983, 0.3444], ["Ba", 0.9303, 0.2241, 0.0645], ["O", 0.6889, 0.8489, 0.9413], ["O", 0.5038, 0.0603, 0.077], ["Y", 0.6924, 0.5403, 0.6699], ["O", 0.8644, 0.9025, 0.4094], ["O", 0.2918, 0.2894, 0.8667], ["Y", 0.6848, 0.9927, 0.0495], ["O", 0.8821, 0.0707, 0.6317]]}, "structure_after_r2scan": {"lattice_angstrom": [[12.126, -0.102, -0.088], [-0.102, 11.903, -0.036], [-0.088, -0.036, 12.171]], "sites_fractional": [["Y", 0.6613, 0.3408, 0.3797], ["Ba", 0.2598, 0.2753, 0.0935], ["Y", 0.1983, 0.6056, 0.6185], ["O", 0.081, 0.1969, 0.2043], ["Y", 0.2862, 0.7063, 0.1409], ["Y", 0.5397, 0.755, 0.1567], ["O", 0.9715, 0.8322, 0.8026], ["O", 0.8568, 0.5256, 0.0292], ["Ba", 0.9319, 0.1475, 0.3625], ["Y", 0.9115, 0.6648, 0.7596], ["Ba", 0.0304, 0.9249, 0.5927], ["Ba", 0.5372, 0.7786, 0.8223], ["N", 0.8646, 0.0067, 0.1118], ["O", 0.5794, 0.1715, 0.3184], ["Y", 0.1673, 0.1566, 0.8354], ["Ba", 0.6947, 0.038, 0.5014], ["O", 0.9568, 0.5181, 0.2806], ["Ba", 0.8057, 0.0104, 0.8119], ["N", 0.6437, 0.8999, 0.2128], ["O", 0.1112, 0.057, 0.4439], ["O", 0.4174, 0.7576, 0.005], ["O", 0.3742, 0.871, 0.1965], ["Ba", 0.2059, 0.766, 0.8325], ["Y", 0.4969, 0.4887, 0.1868], ["O", 0.7981, 0.3587, 0.7158], ["Y", 0.7884, 0.522, 0.2087], ["Ba", 0.1757, 0.0218, 0.2528], ["O", 0.7483, 0.2408, 0.4983], ["O", 0.1583, 0.7645, 0.0332], ["Y", 0.7605, 0.6818, 0.0068], ["O", 0.481, 0.9517, 0.4446], ["Ba", 0.7319, 0.3928, 0.9231], ["Ba", 0.3395, 0.7824, 0.4261], ["O", 0.2929, 0.5498, 0.7786], ["Ba", 0.2117, 0.47, 0.3511], ["O", 0.327, 0.5229, 0.1247], ["N", 0.8317, 0.6342, 0.6004], ["Ba", 0.4352, 0.4979, 0.9263], ["O", 0.7415, 0.6176, 0.8313], ["O", 0.4183, 0.9476, 0.8449], ["O", 0.2219, 0.0541, 0.9868], ["O", 0.6896, 0.5373, 0.3645], ["Y", 0.1538, 0.4293, 0.8339], ["Y", 0.4921, 0.0037, 0.2723], ["O", 0.9959, 0.2664, 0.5217], ["O", 0.5621, 0.3763, 0.784], ["N", 0.6217, 0.5991, 0.0911], ["Y", 0.3689, 0.9478, 0.0155], ["Y", 0.155, 0.1977, 0.5509], ["Y", 0.5101, 0.5534, 0.454], ["O", 0.2723, 0.3039, 0.4738], ["Y", 0.6077, 0.228, 0.1405], ["Ba", 0.3814, 0.3823, 0.6535], ["O", 0.0985, 0.3823, 0.9913], ["O", 0.9842, 0.141, 0.855], ["O", 0.4763, 0.2044, 0.571], ["O", 0.3483, 0.127, 0.2703], ["O", 0.5954, 0.4228, 0.55], ["O", 0.6317, 0.0933, 0.7155], ["Ba", 0.4075, 0.0129, 0.6374], ["Ba", 0.497, 0.1743, 0.8798], ["O", 0.5744, 0.662, 0.5942], ["O", 0.0908, 0.5551, 0.4905], ["Y", 0.8241, 0.8817, 0.2362], ["Ba", 0.9076, 0.4554, 0.4876], ["Ba", 0.7198, 0.739, 0.4599], ["Ba", 0.01, 0.7035, 0.3679], ["N", 0.7345, 0.3416, 0.2111], ["Ba", 0.0445, 0.5653, 0.0919], ["O", 0.2058, 0.078, 0.6832], ["O", 0.071, 0.5844, 0.7673], ["O", 0.211, 0.7817, 0.6071], ["Y", 0.9295, 0.2354, 0.6867], ["O", 0.47, 0.6514, 0.2926], ["O", 0.3394, 0.561, 0.5107], ["Y", 0.4165, 0.2296, 0.401], ["O", 0.108, 0.2963, 0.7183], ["O", 0.8576, 0.7187, 0.1686], ["O", 0.4921, 0.3409, 0.0688], ["Y", 0.6414, 0.2675, 0.6486], ["O", 0.6927, 0.1731, 0.9881], ["Ba", 0.0241, 0.9349, 0.991], ["O", 0.1931, 0.696, 0.2893], ["O", 0.4776, 0.3953, 0.3421], ["Ba", 0.9334, 0.2327, 0.0677], ["O", 0.6864, 0.8469, 0.9468], ["O", 0.505, 0.0565, 0.0779], ["Y", 0.6871, 0.541, 0.6713], ["O", 0.8679, 0.9065, 0.4099], ["O", 0.295, 0.2983, 0.8667], ["Y", 0.6867, 0.9933, 0.0523], ["O", 0.8794, 0.0676, 0.6347]]}, "run_times": ["r²SCAN and HSE06 on the channel's crystal in our DFT code (8 atoms): 26 s on 16 vCPUs (Intel Xeon).", "melt, quench and vibrations of the glass with PET-MAD, 6 runs (92 atoms): 1,623 to 1,756 s each on 4 vCPUs (AMD EPYC).", "r²SCAN relaxation of the glass in our DFT code, 6 runs (92 atoms): 208 to 946 s each on 16 vCPUs (AMD EPYC, Intel Xeon).", "levels of the glass in our DFT code, once with HSE06 and twice with dielectric-dependent PBE0, 6 runs (92 atoms): 275 to 505 s each on 16 vCPUs (AMD EPYC, Intel Xeon).", "melt and quench of the insulator on the channel with PET-MAD, 10 runs (204 atoms): 777 to 1,339 s each on 16 vCPUs (AMD EPYC).", "r²SCAN relaxation of the stack in our DFT code, 10 runs (204 atoms): 144 to 577 s each on 16 vCPUs (AMD EPYC, Intel Xeon)."]}